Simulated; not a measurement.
{"series": "β-Hydride elimination from NEt2 in Ta(NEt2)Z4, in the gas", "what_changes": "the ligand Z, which stays", "about": "These values are gathered from the members' own records, and the series may have further members that aren't given here. A pair of members is compared in the methods that have both. The methods disagree on it if two put it in opposite orders, each by more than any stated margin, and it's otherwise too close to tell if one is within that margin. Signs are counted likewise. A percentage is null where the mean size is within the margin. Agreement between methods doesn't show that they're right.", "quantities": [{"quantity": "the reaction's enthalpy at 298 K, in kJ/mol", "methods_and_checks": ["Single points, in Gaussian bases, on PBE0-D3(BJ) structures, with shared vibrational and spin–orbit terms. CCSD(T) is in a triple-zeta basis, with MP2's correction to quadruple zeta. A member may never have been made. The check that follows covers only the members that are marked as within it. On 16 measured enthalpies of reductive elimination (of H2, CH4, SiH4 or a halogen, mostly from groups 13 and 14), ωB97M-V is off by a mean of 11 kJ/mol (3.7%), and passes the marks that were set beforehand."], "members": [{"member": "TaF4(NEt2) (Z = F)", "ωB97M-V": 196.0, "PBE0-D3(BJ)": 204.3, "r²SCAN-D4": 201.5, "ωB97M(2)": 204.4, "CCSD(T)": 203.7}, {"member": "TaCl4(NEt2) (Z = Cl)", "ωB97M-V": 191.8, "PBE0-D3(BJ)": 200.0, "r²SCAN-D4": 193.6, "ωB97M(2)": 203.2, "CCSD(T)": 201.0}, {"member": "Ta(NEt2)5 (Z = NEt2, diethylamido)", "ωB97M-V": 119.3, "PBE0-D3(BJ)": 121.1, "r²SCAN-D4": 120.7, "ωB97M(2)": 122.7}], "agreement": {"margin": 4.0, "all methods": {"on_each_member's_sign": {"agree": 3, "disagree": 0}, "on_each_pair's_order": {"agree": 2, "disagree": 0, "too_close_to_tell": 1}}, "PBE0-D3(BJ) against ωB97M-V": {"on_each_member's_sign": {"agree": 3, "disagree": 0}, "on_each_pair's_order": {"agree": 3, "disagree": 0}, "mean_difference": 6.1, "mean_absolute_difference_as_percent_of_the_mean_size": 3.6, "mean_absolute_difference_in_changes_between_members_as_percent_of_their_mean_size": 8.5}, "r²SCAN-D4 against ωB97M-V": {"on_each_member's_sign": {"agree": 3, "disagree": 0}, "on_each_pair's_order": {"agree": 3, "disagree": 0}, "mean_difference": 2.9, "mean_absolute_difference_as_percent_of_the_mean_size": 1.7, "mean_absolute_difference_in_changes_between_members_as_percent_of_their_mean_size": 5.3}, "ωB97M(2) against ωB97M-V": {"on_each_member's_sign": {"agree": 3, "disagree": 0}, "on_each_pair's_order": {"agree": 2, "disagree": 0, "too_close_to_tell": 1}, "mean_difference": 7.73, "mean_absolute_difference_as_percent_of_the_mean_size": 4.6, "mean_absolute_difference_in_changes_between_members_as_percent_of_their_mean_size": 10.4}, "CCSD(T) against ωB97M-V": {"on_each_member's_sign": {"agree": 2, "disagree": 0}, "on_each_pair's_order": {"agree": 0, "disagree": 0, "too_close_to_tell": 1}, "mean_difference": 8.45, "mean_absolute_difference_as_percent_of_the_mean_size": 4.4, "mean_absolute_difference_in_changes_between_members_as_percent_of_their_mean_size": 35.7}}}, {"quantity": "the saddle point's enthalpy over the separate reactants at 298 K, in kJ/mol", "methods_and_checks": ["Single points, in Gaussian bases, on PBE0-D3(BJ) structures, with shared vibrational and spin–orbit terms. CCSD(T) is in a triple-zeta basis, with MP2's correction to quadruple zeta. A member may never have been made. The check that follows covers only the members that are marked as within it. A check on 9 measured activation energies (of β-hydride elimination from alkyls of B, Al and Ga, and of the decay of SiH4, Si2H6 and GeH4) missed its marks, as only 5 gave a saddle in PBE0. With ωB97M-V added for such saddles, 9 of the same cases give one, and ωB97M-V is off by a mean of 10 kJ/mol (6.3%), and most on Si2H6, whose saddle lies under its products. Its changes between like molecules are 83% off, and too few are clear for a verdict."], "members": [{"member": "TaF4(NEt2) (Z = F)", "note": "In enthalpy the saddle lies below the separate products, so parting those takes more than this barrier.", "ωB97M-V": 166.6, "PBE0-D3(BJ)": 172.6, "r²SCAN-D4": 163.6, "ωB97M(2)": 169.8, "CCSD(T)": 171.3}, {"member": "TaCl4(NEt2) (Z = Cl)", "note": "In enthalpy the saddle lies below the separate products, so parting those takes more than this barrier.", "ωB97M-V": 171.8, "PBE0-D3(BJ)": 180.5, "r²SCAN-D4": 174.1, "ωB97M(2)": 176.2, "CCSD(T)": 177.9}, {"member": "Ta(NEt2)5 (Z = NEt2, diethylamido)", "ωB97M-V": 156.3, "PBE0-D3(BJ)": 157.0, "r²SCAN-D4": 153.6, "ωB97M(2)": 155.4}], "agreement": {"margin": 4.0, "all methods": {"on_each_member's_sign": {"agree": 3, "disagree": 0}, "on_each_pair's_order": {"agree": 3, "disagree": 0}}, "PBE0-D3(BJ) against ωB97M-V": {"on_each_member's_sign": {"agree": 3, "disagree": 0}, "on_each_pair's_order": {"agree": 3, "disagree": 0}, "mean_difference": 5.13, "mean_absolute_difference_as_percent_of_the_mean_size": 3.1, "mean_absolute_difference_in_changes_between_members_as_percent_of_their_mean_size": 51.6}, "r²SCAN-D4 against ωB97M-V": {"on_each_member's_sign": {"agree": 3, "disagree": 0}, "on_each_pair's_order": {"agree": 3, "disagree": 0}, "mean_difference": -1.13, "mean_absolute_difference_as_percent_of_the_mean_size": 1.6, "mean_absolute_difference_in_changes_between_members_as_percent_of_their_mean_size": 34.2}, "ωB97M(2) against ωB97M-V": {"on_each_member's_sign": {"agree": 3, "disagree": 0}, "on_each_pair's_order": {"agree": 3, "disagree": 0}, "mean_difference": 2.23, "mean_absolute_difference_as_percent_of_the_mean_size": 1.7, "mean_absolute_difference_in_changes_between_members_as_percent_of_their_mean_size": 34.2}, "CCSD(T) against ωB97M-V": {"on_each_member's_sign": {"agree": 2, "disagree": 0}, "on_each_pair's_order": {"agree": 1, "disagree": 0}, "mean_difference": 5.4, "mean_absolute_difference_as_percent_of_the_mean_size": 3.2, "mean_absolute_difference_in_changes_between_members_as_percent_of_their_mean_size": 26.9}}}]}